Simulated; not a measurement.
{"formula": "Sc2AuSi2", "space_group": "C2/m", "property": "Bader charges", "method": {"name": "r²SCAN, with Bader's analysis of the density", "program": "our DFT code", "known_error": "In our tests on over 100 crystals, our DFT code's and VASP's mean charges of an element differed by 0.01 e in the median, and by about 0.3 e at most, in perchlorates, where our DFT code's match a calculation with all the electrons."}, "notes": ["Sites are numbered by element in the order of the structure's list, and are given only where an element's atoms differ by 0.05 e or more.", "A Bader charge is not an oxidation state: in a salt it's usually smaller, and in an alloy it also counts how the atoms share the space.", "Our own script averages the atoms' charges, and gives any maximum of the density on a bond between two like atoms of a non-metal or metalloid to those atoms.", "Electrons between the atoms, as in an electride, count as an atom's unless the density has a maximum there.", "The values leave out spin–orbit coupling."], "caution": "The crystal's structure or ground state is in some doubt; see the notes after the results.", "structure": {"cell": {"a": 10.117, "b": 4.108, "c": 9.636, "beta": 117.39}, "sites": [["Sc", "4i", 0.0037, 0, 0.1839], ["Sc", "4i", 0.1837, 0, 0.5983], ["Au", "4i", 0.281, 0, 0.154], ["Si", "4i", 0.3702, 0, 0.9328], ["Si", "4i", 0.4664, 0, 0.6067]], "relaxed_in": "r²SCAN", "starting_structure": "a calculated one from the Alexandria database"}, "values": {"mean_charges_e": {"Sc": 1.52, "Au": -1.49, "Si": -0.78}, "charges_of_unlike_sites_e": {"Sc1": 1.55, "Sc2": 1.5, "Si1": -0.23, "Si2": -1.33}, "mean_basin_volumes_Å3": {"Sc": 11.7, "Au": 24.3, "Si": 20.7}}, "ground_state": {"method": "r²SCAN", "program": "our DFT code", "energy_above_hull_meV_per_atom": 37, "magnetic_order": "none"}, "repeats": [{"of": "Bader's analysis", "report": ["The program critic2 divided VASP's r²SCAN density of our DFT code's structure among the atoms by Bader's method.", "Bader charges, in e, as each element's mean: Sc +1.50, Au −1.52 and Si −0.75.", "Where an element's atoms differ, their charges by site are: Sc1 +1.53, Sc2 +1.48, Si1 −0.20 and Si2 −1.29."]}], "notes_on_the_results": {"notes": ["The remaining notes are on the crystal's structure and ground state.", "Another structure of this formula, one from OQMD in space group P4/mbm, lies 26 meV per atom below the crystal."]}, "run_times": {"this_property": ["Our DFT code, r²SCAN single point with Bader charges (10 atoms, 540 k-points): 20 s on 16 vCPUs (Intel Xeon)."]}}